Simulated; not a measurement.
{"formula": "RbK2LaI6", "space_group": "R3", "property": "orbital make-up of the electronic states", "method": {"name": "r²SCAN+rVV10, with Löwdin's projections of the states", "program": "our DFT code", "known_error": "In our tests on 61 crystals, our DFT code and VASP agreed within 0.05 eV on a centre and 1 point on a share nine times in ten, but another choice of orbitals often changes a share by 10 to 60% of itself, and typically moves a centre by 0.1 eV, or by 0.3 for an early metal's d and 0.7 for a metal's p."}, "notes": ["Our DFT code projects the states on free atoms' orbitals, made orthogonal by Löwdin's method, and our own script averages over energy, so counts and shares are approximate.", "A shell's centre is the mean energy of the middle 80% of its filled states, over all its element's atoms, and its marks are the means around their 10% and 90% points. Its count includes its share of the bonds, so a formally empty shell has one too.", "Energies are from the valence-band top, and states are counted down to −12 eV, or −17 for Rb 4p, K 3p, La 5d and I 5p. A shell may have gaps between its marks, so its centre is a mean and needn't be a level. Weight in a distant band can pull a mark far out, and the centre too.", "The shares of the highest filled and the lowest empty state are means over any states that are degenerate with them. Those within 0.3 eV can differ, since a flatter band nearby can outweigh that state.", "The rest of the states lies in shells that aren't named, such as most elements' outer s, or in no orbital, as between the atoms. Most metals' empty p shells aren't projected on, so their neighbours' counts and shares take in part of that weight.", "The d shell of La is wide enough to take in part of the neighbours' states, so its weight in the filled states can be too high.", "The f shell of La is empty in the free atom, so its count is mixed in from other states, and its weight in the filled states depends much on the projection.", "r²SCAN puts the empty f levels of La too low, so their share of the lowest empty states can be too high.", "These states are calculated without spin–orbit coupling, which would split I 5p and Rb 4p.", "The remaining notes are on the crystal's structure and ground state.", "The gap of a halide in r²SCAN+rVV10 is typically 25 to 35% too narrow, by our tests.", "With spin–orbit coupling a gap in r²SCAN+rVV10 is usually too narrow, so it needn't be nearer the real one than the gap without."], "values": {"filled_shells": {"Rb 4p": {"electrons_per_atom": 6.0, "centre_eV": -9.51, "lower_mark_eV": -9.7, "upper_mark_eV": -9.5}, "K 3p": {"electrons_per_atom": 6.0, "centre_eV": -12.36, "lower_mark_eV": -12.5, "upper_mark_eV": -12.3}, "La 5d": {"electrons_per_atom": 1.7, "centre_eV": null, "lower_mark_eV": null, "upper_mark_eV": -0.8}, "La 4f": {"electrons_per_atom": 0.2, "centre_eV": -0.42, "lower_mark_eV": -1.9, "upper_mark_eV": -0.1}, "I 5p": {"electrons_per_atom": 5.5, "centre_eV": -0.72, "lower_mark_eV": -1.5, "upper_mark_eV": -0.1}}, "shares_within_0.3_eV_of_the_valence_band_top_percent": {"I 5p": 98, "La 4f": 1, "the rest": 1}, "shares_within_0.3_eV_of_the_conduction_band_bottom_percent": {"La 4f": 97, "I 5p": 1, "the rest": 1}, "shares_of_the_highest_filled_state_percent": {"I 5p": 96, "La 4f": 3, "the rest": 1}, "shares_of_the_lowest_empty_state_percent": {"La 4f": 99, "the rest": 1}}, "structure": {"cell": {"a": 8.718, "c": 22.471}, "sites": [["Rb", "3a", 0, 0, 0], ["K", "3a", 0, 0, 0.2006], ["K", "3a", 0, 0, 0.7182], ["La", "3a", 0, 0, 0.5152], ["I", "9b", 0.0466, 0.3442, 0.1052], ["I", "9b", 0.0578, 0.6833, 0.2707]], "relaxed_in": "r²SCAN+rVV10", "starting_structure": "a calculated one from the Alexandria database"}, "ground_state": {"method": "r²SCAN+rVV10", "program": "our DFT code", "energy_above_hull_meV_per_atom": 66, "magnetic_order": "none"}, "notes_on_the_results": {"notes": ["Part of La 5d lies far down, among the s bands, which pull its lower mark down to −9.3 eV, and can pull its centre too, which comes out at −1.87 eV, so neither is given as a value.", "The highest energy at which Rb 4p holds most of the states is −9.47 eV, and the next band begins 7.65 eV above that. The highest energy at which K 3p holds most of the states is −12.27 eV, and the next band begins 1.15 eV above that."]}, "run_times": {"this_property": ["Our DFT code, r²SCAN+rVV10 single point with density of states (10 atoms, 4×4×4 k-mesh, 8×8×8 k-mesh for the density of states): 84 s on 16 vCPUs (Intel Xeon)."]}}